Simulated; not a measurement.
{"material": "AlN with Zn on 8.33% of the cation sites and Zr on 8.33% of the cation sites, as a (0001) film at -2% biaxial strain", "series": ["AlN with 4 X on cation sites and 4 Zr on cation sites, in a cell of 48 formula units, as a film at -2% strain: the element X changes", "AlN with 4 Zn on cation sites and 4 X on cation sites, in a cell of 48 formula units, as a film at -2% strain: the element X changes", "AlN with 4 Zn on cation sites and 4 Zr on cation sites, in a cell of 48 formula units, as a film: the strain changes", "AlN with n Zn on cation sites and n Zr on cation sites, in a cell of 48 formula units, as a film at -2% strain: the number n changes"], "method": "Plane-wave PAW DFT in our DFT code, with static nuclei, in a neutral periodic cell of 48 formula units, Al40Zn4Zr4N48. Structures were searched with the learned potential PET-MAD, which also proposed the steps, and relaxed on r²SCAN+rVV10's forces at the k-point (¼, ¼, ¼). Values in r²SCAN, PBEsol and LDA are each relaxed again in that functional, on its own lattice, and HSE06's are single points on the r²SCAN+rVV10 structures. Energies, gaps and charges are taken on four k-points that include Γ, after a search for lower electronic states, which also tries spin in the main method, and in the others if the gap is narrow. A gap is between the last filled and the first empty level there, a defect's included. The smooth cutoff is centred at 570 eV, or 510 eV in HSE06. The film is a bulk cell with no surfaces, whose plane is held at this strain from the same composition's stress-free wurtzite phase (positive is tensile). Its height is free. The cations are in one fixed quasi-random arrangement. Coordinations are Hoppe's effective ones, with their weighted bond lengths. The dopants' and vacancies' sites aren't searched again in the reversed state, so it can differ in energy. Uniform reversal is a climbing elastic band on which the columns of atoms along c are held in step. The atoms are otherwise free. A barrier is its top over the starting state. That top wasn't tested for a second unstable direction, so a lower way may lie beside it. The polarisation is half the charge that a reversal moves along c, by Berry phases. Those phases, and the images' and the reversed state's energies, are at (¼, ¼, ¼). The steepest slope is the field along c at which the band's own path would run downhill throughout. Nothing is relaxed in a field, so it only estimates the intrinsic coercive field. Real films switch by nuclei and moving walls, at lower fields. The free path holds no atoms, and its barrier depends on the cell's size. It was searched with PET-MAD, on which its way between the saddles rests. The other methods have only the saddle that is highest in the main one.", "known_errors": ["The checks against measurements give mean differences, for r²SCAN+rVV10 unless another method is named. Our marks were set beforehand. A value's is in brackets, and changes between compositions or stresses have to be within 50% of their size, with 80% going the right way.", "The polarisation, against the remanent one of AlScN, AlBN, AlYN, AlGdN, GaScN and ZnMgO films: 7% off on 15 values (mark 10%); the changes are 37% off; 6 of 6 go the right way. This met our marks.", "The steepest slope of a uniform reversal's energy against its polarisation, in stress-free cells, against alloy films' coercive fields: 4.0 times as large on 9 values (mark 50%). This missed our marks. In clamped AlScN it's 6 times. Films switch by nuclei and moving walls.", "That slope's relative changes, against those of coercive fields: the changes are 39% off; 12 of 14 go the right way. This met our marks.", "Barriers have no measured values. Other dopants weren't checked, nor the effects of vacancies.", "VASP's r²SCAN+rVV10 differs by 1% on 6 barriers (of 228 meV per formula unit on average).", "In undoped crystals, on 24 barriers (of 409 meV per formula unit on average), the differences from the RPA are 3% for r²SCAN+rVV10, 4% for r²SCAN, 8% for PBEsol, 4% for LDA and 2% for HSE06.", "The free path is searched twice, the second time harder, and the lower sound one is kept. ", "Our DFT code warns that the Berry phases' mesh is coarse, but 2×2×4 k-points changed 7 polarisations by 0.2% at most.", "Another quasi-random arrangement of the dopants changed 12 uniform barriers by 4% on average, and 19 meV per formula unit at most."], "starting_state": {"r²SCAN+rVV10": {"a_A": 3.101, "c_A": 5.082, "c_over_a": 1.639, "mean_u": 0.3785, "least_and_most_buckling_of_a_column_A": [0.4, 0.69], "volume_per_cation_site_A3": 21.17, "by_element": {"Al": {"coordination": 4.0, "bond_A": 1.877, "bader_charge_e": 2.5}, "Zn": {"coordination": 4.0, "bond_A": 2.014, "bader_charge_e": 1.09}, "Zr": {"coordination": 4.0, "bond_A": 2.039, "bader_charge_e": 2.28}, "N": {"coordination": 3.9, "bond_A": 1.895, "bader_charge_e": -2.36}}, "mean_stress_in_the_plane_GPa": -9.0}, "gap_eV": {"r²SCAN+rVV10": 2.76, "HSE06": 3.57}}, "uniform_reversal": {"by the layered hexagonal structure": {"motion": "Each buckled layer flattens, and buckles the other way.", "barrier_meV_per_formula_unit": {"r²SCAN+rVV10": 504.9, "r²SCAN": 504.8, "PBEsol": 466.7, "LDA": 481.2, "HSE06": 498.1}, "polarisation_uC_per_cm2": {"r²SCAN+rVV10": 135.8, "r²SCAN": 135.5, "PBEsol": 135.1, "LDA": 137.2}, "steepest_slope_as_a_field_there_and_back_MV_per_cm": {"r²SCAN+rVV10": [40.7, 40.8], "r²SCAN": [40.9, 40.9], "PBEsol": [37.6, 37.7], "LDA": [38.9, 39.1]}, "reversed_state's_energy_meV_per_formula_unit": {"r²SCAN+rVV10": 3.9, "r²SCAN": 4.0, "PBEsol": 3.5, "LDA": 3.3}, "r²SCAN+rVV10": {"anions'_mean_travel_against_the_cations_A": 1.23, "effective_charge_of_an_anion_over_that_travel_e": -2.92, "images": {"charge_switched_uC_per_cm2": [0.0, 7.8, 22.7, 45.9, 73.9, 104.6, 136.0, 166.7, 197.0, 225.2, 248.6, 263.9, 271.7], "energy_meV_per_formula_unit": [0.0, 22.6, 92.8, 213.2, 354.9, 464.9, 504.9, 467.1, 360.0, 218.0, 95.5, 25.1, 3.9], "largest_force_left_eV_per_A": 0.03}}, "top": {"r²SCAN+rVV10": {"a_A": 3.101, "c_A": 4.688, "c_over_a": 1.512, "mean_u": 0.4995, "least_and_most_buckling_of_a_column_A": [0.0, 0.03], "volume_per_cation_site_A3": 19.52, "by_element": {"Al": {"coordination": 3.2, "bond_A": 1.789, "bader_charge_e": 2.52}, "Zn": {"coordination": 3.1, "bond_A": 1.887, "bader_charge_e": 1.1}, "Zr": {"coordination": 3.8, "bond_A": 1.985, "bader_charge_e": 2.29}, "N": {"coordination": 3.2, "bond_A": 1.806, "bader_charge_e": -2.38}}, "mean_stress_in_the_plane_GPa": -41.4}, "gap_eV": {"r²SCAN+rVV10": 2.25, "HSE06": 2.99}}}}, "lowest_free_path_found": {"search": "PET-MAD relaxed 10 paths, towards 1 reversed state. The one that was kept, by its r²SCAN+rVV10 top, began as the route by the layered hexagonal structure, taken by single columns. It has 21 high summits in PET-MAD, of which r²SCAN+rVV10 refined 1.", "barrier_meV_per_formula_unit": {"r²SCAN+rVV10": 93.1, "r²SCAN": 88.6, "PBEsol": 90.6, "LDA": 94.6, "HSE06": 88.5}, "r²SCAN+rVV10": {"barrier_eV_per_cell": 4.47, "barrier_over_the_lowest_uniform_one": 0.18, "columns_at_the_top": {"under a fifth of the way": 15, "on their way": 2, "over four fifths of the way": 7}}, "top": {"r²SCAN+rVV10": {"a_A": 3.101, "c_A": 5.183, "c_over_a": 1.671, "mean_u": 0.4578, "least_and_most_buckling_of_a_column_A": [-0.74, 0.7], "volume_per_cation_site_A3": 21.59, "by_element": {"Al": {"coordination": 3.9, "bond_A": 1.869, "bader_charge_e": 2.5}, "Zn": {"coordination": 3.7, "bond_A": 1.985, "bader_charge_e": 1.08}, "Zr": {"coordination": 4.1, "bond_A": 2.049, "bader_charge_e": 2.29}, "N": {"coordination": 3.8, "bond_A": 1.886, "bader_charge_e": -2.37}}, "mean_stress_in_the_plane_GPa": -10.0}, "gap_eV": {"r²SCAN+rVV10": 2.66, "HSE06": 3.48}}}, "changes": {"from": "AlN with Zn on 8.33% of the cation sites and Zr on 8.33% of the cation sites, as a (0001) film at 0% biaxial strain", "the barrier to uniform reversal by the layered hexagonal structure, in meV per formula unit": {"r²SCAN+rVV10": 146.9, "r²SCAN": 142.5, "PBEsol": 145.1, "LDA": 152.1, "HSE06": 144.5, "methods_agree_on_the_sign": "yes"}, "the barrier on the lowest free path found, in meV per formula unit": {"r²SCAN+rVV10": 5.9, "r²SCAN": 5.1, "PBEsol": 4.9, "LDA": 5.8, "HSE06": 4.3, "methods_agree_on_the_sign": "yes"}, "the polarisation that reverses by the layered hexagonal structure, in μC/cm²": {"r²SCAN+rVV10": 10.6, "r²SCAN": 10.5, "PBEsol": 11.1, "LDA": 11.4, "methods_agree_on_the_sign": "yes"}}, "r²SCAN+rVV10_structure_at_the_top_by_the_layered_hexagonal_structure": {"cell_A": [[9.304, 0.0, 0.0], [0.0, 10.743, 0.0], [0.0, 0.0, 9.376]], "fractional_positions": {"Al": "0.0057 0.9991 0.9693; 0.1677 0.2438 0.9663; 0.0005 0.1625 0.2151; 0.1692 0.4108 0.1959; 0.9913 0.9992 0.4705; 0.1585 0.2469 0.4718; 0.0000 0.1636 0.7237; 0.1643 0.4096 0.7407; 0.0021 0.5027 0.9531; 0.1688 0.7570 0.9407; 0.0036 0.6746 0.2095; 0.1669 0.9269 0.2419; 0.9994 0.5031 0.4886; 0.1621 0.7536 0.4961; 0.9995 0.6680 0.7280; 0.1664 0.9254 0.7001; 0.3297 0.0024 0.9681; 0.4967 0.2469 0.9531; 0.3314 0.1705 0.2335; 0.5003 0.4006 0.2051; 0.5098 0.2435 0.4830; 0.3309 0.1651 0.7049; 0.3372 0.4972 0.9570; 0.4956 0.7517 0.9393; 0.4956 0.9333 0.2230; 0.4990 0.7556 0.5002; 0.4992 0.9254 0.7178; 0.8354 0.2502 0.9533; 0.6643 0.1590 0.1977; 0.6714 0.9988 0.4717; 0.8313 0.2460 0.4869; 0.6685 0.1600 0.7379; 0.8379 0.4146 0.7209; 0.6665 0.4991 0.9448; 0.8339 0.7494 0.9529; 0.8349 0.9223 0.1990; 0.6708 0.4988 0.4971; 0.8347 0.7525 0.4884; 0.6684 0.6699 0.7208; 0.8330 0.9199 0.7394", "Zn": "0.3355 0.0046 0.4696; 0.5050 0.4094 0.7307; 0.3306 0.6665 0.7205; 0.6620 0.9962 0.9691", "Zr": "0.3231 0.6670 0.2142; 0.3368 0.4910 0.4894; 0.8412 0.4137 0.2242; 0.6634 0.6738 0.2226", "N": "0.9998 0.0014 0.2189; 0.1609 0.2489 0.2174; 0.9955 0.1645 0.4740; 0.1500 0.4100 0.4695; 0.9976 0.0003 0.7207; 0.1640 0.2473 0.7205; 0.9992 0.1661 0.9648; 0.1670 0.4139 0.9658; 0.0219 0.5129 0.2133; 0.1531 0.7662 0.2222; 0.9979 0.6661 0.4817; 0.1579 0.9181 0.4740; 0.0019 0.4995 0.7284; 0.1594 0.7580 0.7148; 0.0036 0.6682 0.9555; 0.1669 0.9171 0.9681; 0.3280 0.0079 0.2071; 0.5019 0.2390 0.2166; 0.3323 0.1819 0.4707; 0.5212 0.4071 0.4544; 0.3307 0.0023 0.7307; 0.5017 0.2378 0.7196; 0.3325 0.1687 0.9680; 0.5030 0.4149 0.9790; 0.3362 0.4808 0.2199; 0.4916 0.7713 0.2202; 0.3319 0.6766 0.4587; 0.5063 0.9163 0.4771; 0.3274 0.4926 0.7196; 0.5057 0.7545 0.7191; 0.3305 0.6641 0.9765; 0.4894 0.9125 0.9633; 0.6693 0.9978 0.2330; 0.8321 0.2350 0.2145; 0.6722 0.1637 0.4727; 0.8367 0.4157 0.4734; 0.6705 0.9982 0.7075; 0.8340 0.2504 0.7260; 0.6682 0.1731 0.9629; 0.8358 0.4186 0.9718; 0.6555 0.4928 0.2188; 0.8454 0.7580 0.2141; 0.6659 0.6658 0.4739; 0.8334 0.9123 0.4694; 0.6774 0.5044 0.7232; 0.8330 0.7515 0.7273; 0.6636 0.6664 0.9690; 0.8415 0.9136 0.9688"}}, "run_times": ["one route's r²SCAN+rVV10 relaxations and elastic bands in our DFT code, with starts and steps from PET-MAD (96 atoms): 693 s on 8 vCPUs (AMD EPYC 9755).", "a search for paths with PET-MAD, and its r²SCAN+rVV10 saddles in our DFT code, 2 runs (96 atoms): 2,995 to 6,472 s each on 16 vCPUs (AMD EPYC 9755, Intel Xeon 6975P-C).", "r²SCAN+rVV10 single points in our DFT code, with a search for lower electronic states and Bader charges (96 atoms): 405 s on 8 vCPUs (AMD EPYC 9755).", "the phases, bands and saddle relaxed again in r²SCAN, in our DFT code, with steps from PET-MAD (96 atoms): 518 s on 8 vCPUs (AMD EPYC 9755).", "r²SCAN single points in our DFT code, with a search for lower electronic states (96 atoms): 233 s on 8 vCPUs (AMD EPYC 9755).", "the phases, bands and saddle relaxed again in PBEsol, in our DFT code, with steps from PET-MAD (96 atoms): 446 s on 8 vCPUs (AMD EPYC 9755).", "PBEsol single points in our DFT code, with a search for lower electronic states (96 atoms): 48 s on 8 vCPUs (AMD EPYC 9755).", "the phases, bands and saddle relaxed again in LDA, in our DFT code, with steps from PET-MAD (96 atoms): 386 s on 8 vCPUs (AMD EPYC 9755).", "LDA single points in our DFT code, with a search for lower electronic states (96 atoms): 41 s on 8 vCPUs (AMD EPYC 9755).", "HSE06 single points in our DFT code, with a search for lower electronic states (96 atoms): 25 s on one H100.", "r²SCAN+rVV10 single points in our DFT code, with a search for lower electronic states and Berry phases (96 atoms): 425 s on 8 vCPUs (AMD EPYC 9755).", "r²SCAN single points in our DFT code, with a search for lower electronic states and Berry phases (96 atoms): 320 s on 8 vCPUs (AMD EPYC 9755).", "PBEsol single points in our DFT code, with a search for lower electronic states and Berry phases (96 atoms): 118 s on 8 vCPUs (AMD EPYC 9755).", "LDA single points in our DFT code, with a search for lower electronic states and Berry phases (96 atoms): 86 s on 8 vCPUs (AMD EPYC 9755)."]}